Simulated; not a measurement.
{"formula": "Tl3CrTi2S6", "space_group": "C2/m", "property": "relaxed structure and formation energy", "method": {"name": "r²SCAN", "program": "our DFT code", "known_error": "On magnetic metals in our tests, it missed measured formation enthalpies by 0.08 eV per atom and volumes by 2% on average. Its competing phases and elements may have used any of our builds. Put on one zero, their energies agreed within 0.13 meV per atom in nine of ten, but about one magnetic run in fifty ended in another state."}, "notes": ["A learned potential took the relaxation's first steps, and DFT finished it. No distortion of lower symmetry was looked for, except any that an order of spins or orbitals brings, so the crystal may be unstable against one.", "The hull is built from a list of measured and predicted phases of these elements, in the same method. Most of those were relaxed by a learned potential and then loosely by DFT, which in a few left the potential's cell as it was.", "In our tests the cohesive energies of 22 transition metals missed by 0.4 eV per atom on average, and a compound carries its elements' errors in proportion.", "Without spin–orbit coupling, which lowers free atoms of Tl, Pb, Bi and Po, the cohesive energy is too high.", "The states at the Fermi level are averaged over about 0.1 eV.", "A label such as Tl1 counts that element's sites, in the structure's order.", "Our list of phases has no other structure of this formula, so none was compared.", "Without a U, r²SCAN can turn an insulating sulfide or selenide with moments into a metal, as r²SCAN did GaV₄S₈ in our tests, though most such metals had no gap in HSE06 either.", "r²SCAN can give a metal moments that are too large, or that the real one lacks, and can choose the wrong order."], "caution": "Some of these results are doubtful; see the notes after them.", "structure": {"cell": {"a": 6.007, "b": 10.4, "c": 10.167, "beta": 126.41}, "sites": [["Tl", "2a", 0, 0, 0], ["Tl", "4g", 0, 0.3334, 0], ["Cr", "2d", 0, 0.5, 0.5], ["Ti", "4h", 0, 0.1667, 0.5], ["S", "4i", 0.3406, 0, 0.6693], ["S", "8j", 0.3348, 0.3353, 0.6693]], "relaxed_in": "r²SCAN", "before_relaxation": {"source": "a calculated one from the Alexandria database", "space_group": "C2/m", "cell": {"a": 5.968, "b": 10.337, "c": 8.548, "beta": 103.53}, "sites": [["Tl", "2a", 0, 0, 0], ["Tl", "4g", 0, 0.334, 0], ["Cr", "2d", 0, 0.5, 0.5], ["Ti", "4h", 0, 0.1666, 0.5], ["S", "4i", 0.2286, 0, 0.669], ["S", "8j", 0.2206, 0.336, 0.6688]]}}, "values": {"formation_energy_eV_per_atom": -1.077, "energy_above_hull_meV_per_atom": 18, "cohesive_energy_eV_per_atom": 4.15, "band_gap_eV": 0.0, "states_at_fermi_level_per_eV_per_atom": 0.41, "unenhanced_sommerfeld_coefficient_mJ_per_K2_per_mol_of_atoms": 0.96, "density_g_per_cm3": 6.19, "volume_Å3_per_atom": 21.3, "magnetic_order": "antiferromagnetic", "kind_of_order_is_decided_in_this_method": false, "net_moment_μB_per_formula_unit": 0.0, "formation_energy_with_spin_orbit_eV_per_atom": -1.055, "band_gap_with_spin_orbit_eV": 0.0, "states_at_fermi_level_with_spin_orbit_per_eV_per_atom": 0.41, "dimensions_of_bonding": 3, "is_polar": false, "nearest_neighbours_Å": {"Cr–S": 2.42, "Ti–S": 2.44, "Tl–S": 3.34}, "neighbours": {"Tl1": "6 S (2 at 3.34 and 4 at 3.36 Å) and 6 Tl at 3.47 Å", "Tl2": "6 S (2 at 3.36 and 4 at 3.38 Å) and 6 Tl at 3.47 Å", "Cr": "6 S at 2.42 Å [CrS₆ octahedron]", "Ti": "6 S at 2.44 Å, 3 Cr at 3.47 Å and 3 Ti at 3.47 Å [TiS₆ octahedron]", "S1": "1 Cr at 2.42 Å, 2 Ti at 2.44 Å and 3 Tl (1 at 3.34 and 2 at 3.38 Å)", "S2": "1 Cr at 2.42 Å, 2 Ti at 2.44 Å and 3 Tl (2 at 3.36 and 1 at 3.38 Å)"}, "lowest_mixture_of_other_formulas": [{"formula": "Tl4TiS4", "space_group": "P2_1/c", "share_of_atoms": 0.455, "formation_energy_eV_per_atom": -0.853, "structure_is_from": "the Materials Project"}, {"formula": "TlTi6S8", "space_group": "P-3", "share_of_atoms": 0.253, "formation_energy_eV_per_atom": -1.566, "structure_is_by_analogy": true}, {"formula": "TlCr3S5", "space_group": "C2/m", "share_of_atoms": 0.25, "formation_energy_eV_per_atom": -0.988, "structure_is_from": "the Materials Project"}, {"formula": "TlTi5S8", "space_group": "C2/m", "share_of_atoms": 0.042, "formation_energy_eV_per_atom": -1.527, "structure_is_from": "the Materials Project"}], "energy_above_that_mixture_meV_per_atom": 18}, "notes_on_the_results": {"notes": ["The values with spin–orbit coupling rest on a further run, with no atom moved and the spins started along c. All the others leave it out. In our tests on six compounds, our DFT code and VASP differed by 0.01 eV per atom on average in the coupling's effect on the formation energy. The coupling's change in the states at the Fermi level is only rough, above all near a band's edge, since its tetrahedra aren't corrected for the bands' curvature.", "The crystal's relaxation moved far from the starting structure.", "The crystal's structure is within 0.1 Å of space group P-31m.", "Through its 6 S, Tl1 shares faces with 2 Cr, edges with 6 Tl, and corners with 12 Ti. Through its 6 S, Tl2 shares faces with 2 Ti, edges with 6 Tl, and corners with 6 Cr and 6 Ti. Through its 6 S, Cr shares faces with 2 Tl, edges with 6 Ti, and corners with 12 Tl. Through its 6 S, Ti shares faces with 2 Tl, edges with 3 Cr and 3 Ti, and corners with 12 Tl.", "The formation energy is relative to hcp Tl, antiferromagnetic bcc Cr, ω-Ti (lower in r²SCAN than its usual form) and orthorhombic S₈.", "The magnetic order is undecided, since the lowest states are too close to rank with confidence."]}, "run_times": {"relaxation_and_ground_state": ["The learned potential PET-OMat, first guess at the structure, which DFT may not use (12 atoms): 8 s on 4 vCPUs (AMD EPYC).", "Our DFT code, r²SCAN single point (12 atoms, 45 k-points, spin-polarised): 32 s on 4 vCPUs (Intel Xeon).", "Our DFT code, r²SCAN single point, 9 runs (light settings): from 9 s (12 atoms, 192 k-points) to 35 s (48 atoms, 48 k-points, spin-polarised) on 16 vCPUs, summing to 3.4 min.", "Our DFT code, r²SCAN relaxation, 6 runs (spin-polarised): from 43 s (12 atoms, 160 k-points, 9 steps) to 11 min (48 atoms, 96 k-points, 6 steps) on 16 vCPUs (Intel Xeon), summing to 21 min.", "Our DFT code, r²SCAN relaxation (12 atoms, 144 k-points, spin-polarised, 5 steps): 2.5 min on 4 vCPUs (Intel Xeon).", "Our DFT code, r²SCAN relaxation, 6 runs (spin-polarised): from 32 s (12 atoms, 360 k-points, 4 steps) to 2.4 min (24 atoms, 180 k-points, 5 steps) on 16 vCPUs (Intel Xeon), summing to 7.3 min.", "Our DFT code, r²SCAN single point, 6 runs (spin-polarised, light settings): from 54 s (24 atoms, 90 k-points) to 2.0 min (24 atoms, 96 k-points) on 4 vCPUs (Intel Xeon), summing to 7.6 min.", "Our DFT code, r²SCAN single point with band energies (24 atoms, 180 k-points, bands at 163 k-points, spin-polarised): 4.9 min on 16 vCPUs (Intel Xeon).", "Our DFT code, r²SCAN single point with density of states (24 atoms, 42 k-points, 336-point k-mesh for the density of states, spin-polarised): 64 s on 16 vCPUs (Intel Xeon).", "Our DFT code, r²SCAN+SOC single point with density of states (24 atoms, 42 k-points, 336-point k-mesh for the density of states): 34 min on 16 vCPUs (Intel Xeon).", "Together these used 20 vCPU-hours."]}}